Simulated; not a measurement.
{"series": "A free film of a compound in the phase monoclinic (P2₁/c) with (100) faces, 6 layers of cations thick, at its crystal's own lattice, with 2 × (O replaced by NH) on each face of the cell", "what_changes": "the compound", "about": "These values are gathered from the members' own records, and the series may have further members that aren't given here. A pair of members is compared in the methods that have both. The methods disagree on it if two put it in opposite orders, each by more than any stated margin, and it's otherwise too close to tell if one is within that margin. Signs are counted likewise. A percentage is null where the mean size is within the margin. Agreement between methods doesn't show that they're right.", "quantities": [{"quantity": "the mean surface energy of its two faces, against free NH3 and H2O at 0 K, in J/m²", "methods_and_checks": ["Single points, in VASP unless another code is named, on r²SCAN+rVV10 structures that the learned potential PET-MAD searched, at 0 K with static nuclei. One-shot HSE06 is HSE06's energy and levels on r²SCAN+rVV10's orbitals, without self-consistency. It hasn't been checked against measurements. A search with twice the effort, from another seed, found a lower form, by over 0.02 J/m², in 3 of 34 films with an ending or moved ions that keep their phase. The largest gain was 0.09 J/m², or 8% of their mean surface energy. The records give the forms so found, but a film with no such start may have missed as much."], "members": [{"member": "HfO2", "r²SCAN+rVV10": 3.18, "r²SCAN": 2.984, "PBEsol": 2.667, "LDA": 2.862, "one-shot HSE06": 2.722, "HSE06": 2.716}, {"member": "ZrO2", "r²SCAN+rVV10": 2.977, "r²SCAN": 2.796, "PBEsol": 2.506, "LDA": 2.707, "one-shot HSE06": 2.578, "HSE06": 2.578}, {"member": "Hf0.5Zr0.5O2", "r²SCAN+rVV10": 3.075, "r²SCAN": 2.887, "PBEsol": 2.585, "LDA": 2.784, "one-shot HSE06": 2.649, "HSE06": 2.646}], "agreement": {"margin": 0.02, "all methods": {"on_each_member's_sign": {"agree": 3, "disagree": 0}, "on_each_pair's_order": {"agree": 3, "disagree": 0}}, "r²SCAN against r²SCAN+rVV10": {"on_each_member's_sign": {"agree": 3, "disagree": 0}, "on_each_pair's_order": {"agree": 3, "disagree": 0}, "mean_difference": -0.188, "mean_absolute_difference_as_percent_of_the_mean_size": 6.1, "mean_absolute_difference_in_changes_between_members_as_percent_of_their_mean_size": 7.4}, "PBEsol against r²SCAN+rVV10": {"on_each_member's_sign": {"agree": 3, "disagree": 0}, "on_each_pair's_order": {"agree": 3, "disagree": 0}, "mean_difference": -0.491, "mean_absolute_difference_as_percent_of_the_mean_size": 16.0, "mean_absolute_difference_in_changes_between_members_as_percent_of_their_mean_size": 20.7}, "LDA against r²SCAN+rVV10": {"on_each_member's_sign": {"agree": 3, "disagree": 0}, "on_each_pair's_order": {"agree": 3, "disagree": 0}, "mean_difference": -0.293, "mean_absolute_difference_as_percent_of_the_mean_size": 9.5, "mean_absolute_difference_in_changes_between_members_as_percent_of_their_mean_size": 23.6}, "one-shot HSE06 against r²SCAN+rVV10": {"on_each_member's_sign": {"agree": 3, "disagree": 0}, "on_each_pair's_order": {"agree": 3, "disagree": 0}, "mean_difference": -0.428, "mean_absolute_difference_as_percent_of_the_mean_size": 13.9, "mean_absolute_difference_in_changes_between_members_as_percent_of_their_mean_size": 29.1}, "HSE06 against r²SCAN+rVV10": {"on_each_member's_sign": {"agree": 3, "disagree": 0}, "on_each_pair's_order": {"agree": 3, "disagree": 0}, "mean_difference": -0.431, "mean_absolute_difference_as_percent_of_the_mean_size": 14.0, "mean_absolute_difference_in_changes_between_members_as_percent_of_their_mean_size": 32.0}}}, {"quantity": "the film's energy over the compound's usual crystal, against free NH3 and H2O at 0 K, in meV per cation", "methods_and_checks": ["Single points, in VASP unless another code is named, on r²SCAN+rVV10 structures that the learned potential PET-MAD searched, at 0 K with static nuclei. One-shot HSE06 is HSE06's energy and levels on r²SCAN+rVV10's orbitals, without self-consistency. It hasn't been checked against measurements. A search with twice the effort, from another seed, found a lower form, by over 0.02 J/m², in 3 of 34 films with an ending or moved ions that keep their phase. The largest gain was 0.09 J/m², or 8% of their mean surface energy. The records give the forms so found, but a film with no such start may have missed as much."], "members": [{"member": "HfO2", "r²SCAN+rVV10": 900.1, "r²SCAN": 844.5, "PBEsol": 754.7, "LDA": 810.1, "one-shot HSE06": 770.4, "HSE06": 768.6}, {"member": "ZrO2", "r²SCAN+rVV10": 857.5, "r²SCAN": 805.5, "PBEsol": 722.0, "LDA": 779.7, "one-shot HSE06": 742.8, "HSE06": 742.7}, {"member": "Hf0.5Zr0.5O2", "r²SCAN+rVV10": 877.9, "r²SCAN": 824.1, "PBEsol": 738.0, "LDA": 794.6, "one-shot HSE06": 756.2, "HSE06": 755.3}], "agreement": {"margin": 3.0, "all methods": {"on_each_member's_sign": {"agree": 3, "disagree": 0}, "on_each_pair's_order": {"agree": 3, "disagree": 0}}, "r²SCAN against r²SCAN+rVV10": {"on_each_member's_sign": {"agree": 3, "disagree": 0}, "on_each_pair's_order": {"agree": 3, "disagree": 0}, "mean_difference": -53.8, "mean_absolute_difference_as_percent_of_the_mean_size": 6.1, "mean_absolute_difference_in_changes_between_members_as_percent_of_their_mean_size": 8.5}, "PBEsol against r²SCAN+rVV10": {"on_each_member's_sign": {"agree": 3, "disagree": 0}, "on_each_pair's_order": {"agree": 3, "disagree": 0}, "mean_difference": -140.0, "mean_absolute_difference_as_percent_of_the_mean_size": 16.0, "mean_absolute_difference_in_changes_between_members_as_percent_of_their_mean_size": 23.2}, "LDA against r²SCAN+rVV10": {"on_each_member's_sign": {"agree": 3, "disagree": 0}, "on_each_pair's_order": {"agree": 3, "disagree": 0}, "mean_difference": -83.7, "mean_absolute_difference_as_percent_of_the_mean_size": 9.5, "mean_absolute_difference_in_changes_between_members_as_percent_of_their_mean_size": 28.6}, "one-shot HSE06 against r²SCAN+rVV10": {"on_each_member's_sign": {"agree": 3, "disagree": 0}, "on_each_pair's_order": {"agree": 3, "disagree": 0}, "mean_difference": -122.0, "mean_absolute_difference_as_percent_of_the_mean_size": 13.9, "mean_absolute_difference_in_changes_between_members_as_percent_of_their_mean_size": 35.2}, "HSE06 against r²SCAN+rVV10": {"on_each_member's_sign": {"agree": 3, "disagree": 0}, "on_each_pair's_order": {"agree": 3, "disagree": 0}, "mean_difference": -123.0, "mean_absolute_difference_as_percent_of_the_mean_size": 14.0, "mean_absolute_difference_in_changes_between_members_as_percent_of_their_mean_size": 39.2}}}, {"quantity": "the film's gap, in eV", "methods_and_checks": ["Single points, in VASP unless another code is named, on r²SCAN+rVV10 structures that the learned potential PET-MAD searched, at 0 K with static nuclei. One-shot HSE06 is HSE06's energy and levels on r²SCAN+rVV10's orbitals, without self-consistency. The crystals' ionisation energies in HSE06, one-shot or self-consistent, against 9 from photoemission on oxides and GaN: 7% off on average (our mark is 10%), and 3 are too large in size; the changes between them are 71% off (mark 50%), and 24 of 27 go the right way. This missed our marks. A search with twice the effort, from another seed, found a lower form, by over 0.02 J/m², in 3 of 34 films with an ending or moved ions that keep their phase. The largest gain was 0.09 J/m², or 8% of their mean surface energy. The records give the forms so found, but a film with no such start may have missed as much. With hydrogen on the faces, the levels depend on which of several nearly tied arrangements is lowest. In 33 of our first 94 watered films with several forms, those within 0.1 eV of each other differed by over 0.5 eV in the vacuum's step, and by up to 1.9 eV, or 30% of an ionisation energy. One-shot gaps are wider than self-consistent ones by 10% in TiO2, 32% in CeO2, and within 5% of them in our other compounds that had both."], "members": [{"member": "HfO2", "r²SCAN+rVV10": 4.0, "one-shot HSE06": 4.97, "HSE06": 4.89}, {"member": "ZrO2", "r²SCAN+rVV10": 3.8, "one-shot HSE06": 4.84, "HSE06": 4.78}, {"member": "Hf0.5Zr0.5O2", "r²SCAN+rVV10": 3.94, "one-shot HSE06": 4.94, "HSE06": 4.87}], "agreement": {"margin": 0.05, "all methods": {"on_each_member's_sign": {"agree": 3, "disagree": 0}, "on_each_pair's_order": {"agree": 2, "disagree": 0, "too_close_to_tell": 1}}, "one-shot HSE06 against r²SCAN+rVV10": {"on_each_member's_sign": {"agree": 3, "disagree": 0}, "on_each_pair's_order": {"agree": 2, "disagree": 0, "too_close_to_tell": 1}, "mean_difference": 1.0, "mean_absolute_difference_as_percent_of_the_mean_size": 25.6, "mean_absolute_difference_in_changes_between_members_as_percent_of_their_mean_size": 35.0}, "HSE06 against r²SCAN+rVV10": {"on_each_member's_sign": {"agree": 3, "disagree": 0}, "on_each_pair's_order": {"agree": 2, "disagree": 0, "too_close_to_tell": 1}, "mean_difference": 0.933, "mean_absolute_difference_as_percent_of_the_mean_size": 23.9, "mean_absolute_difference_in_changes_between_members_as_percent_of_their_mean_size": 45.0}}}, {"quantity": "the crystal's ionisation energy through the film's faces, as their mean, in eV", "methods_and_checks": ["Single points, in VASP unless another code is named, on r²SCAN+rVV10 structures that the learned potential PET-MAD searched, at 0 K with static nuclei. One-shot HSE06 is HSE06's energy and levels on r²SCAN+rVV10's orbitals, without self-consistency. The crystals' ionisation energies in HSE06, one-shot or self-consistent, against 9 from photoemission on oxides and GaN: 7% off on average (our mark is 10%), and 3 are too large in size; the changes between them are 71% off (mark 50%), and 24 of 27 go the right way. This missed our marks. A search with twice the effort, from another seed, found a lower form, by over 0.02 J/m², in 3 of 34 films with an ending or moved ions that keep their phase. The largest gain was 0.09 J/m², or 8% of their mean surface energy. The records give the forms so found, but a film with no such start may have missed as much. With hydrogen on the faces, the levels depend on which of several nearly tied arrangements is lowest. In 33 of our first 94 watered films with several forms, those within 0.1 eV of each other differed by over 0.5 eV in the vacuum's step, and by up to 1.9 eV, or 30% of an ionisation energy. One-shot gaps are wider than self-consistent ones by 10% in TiO2, 32% in CeO2, and within 5% of them in our other compounds that had both."], "members": [{"member": "HfO2", "r²SCAN+rVV10": 6.16, "one-shot HSE06": 6.9, "HSE06": 6.83}, {"member": "ZrO2", "r²SCAN+rVV10": 6.16, "one-shot HSE06": 6.89, "HSE06": 6.82}, {"member": "Hf0.5Zr0.5O2", "r²SCAN+rVV10": 6.15, "one-shot HSE06": 6.88, "HSE06": 6.81}], "agreement": {"margin": 0.05, "all methods": {"on_each_member's_sign": {"agree": 3, "disagree": 0}, "on_each_pair's_order": {"agree": 0, "disagree": 0, "too_close_to_tell": 3}}, "one-shot HSE06 against r²SCAN+rVV10": {"on_each_member's_sign": {"agree": 3, "disagree": 0}, "on_each_pair's_order": {"agree": 0, "disagree": 0, "too_close_to_tell": 3}, "mean_difference": 0.733, "mean_absolute_difference_as_percent_of_the_mean_size": 11.9, "mean_absolute_difference_in_changes_between_members_as_percent_of_their_mean_size": null}, "HSE06 against r²SCAN+rVV10": {"on_each_member's_sign": {"agree": 3, "disagree": 0}, "on_each_pair's_order": {"agree": 0, "disagree": 0, "too_close_to_tell": 3}, "mean_difference": 0.663, "mean_absolute_difference_as_percent_of_the_mean_size": 10.8, "mean_absolute_difference_in_changes_between_members_as_percent_of_their_mean_size": null}}}, {"quantity": "the energy of the change from the bare film, against free NH3 and H2O at 0 K, in eV for each (O replaced by NH)", "methods_and_checks": ["Single points, in VASP unless another code is named, on r²SCAN+rVV10 structures that the learned potential PET-MAD searched, at 0 K with static nuclei. One-shot HSE06 is HSE06's energy and levels on r²SCAN+rVV10's orbitals, without self-consistency. It hasn't been checked against measurements. A search with twice the effort, from another seed, found a lower form, by over 0.02 J/m², in 3 of 34 films with an ending or moved ions that keep their phase. The largest gain was 0.09 J/m², or 8% of their mean surface energy. The records give the forms so found, but a film with no such start may have missed as much."], "members": [{"member": "HfO2", "r²SCAN+rVV10": 0.831, "r²SCAN": 0.866, "PBEsol": 0.723, "LDA": 0.703, "one-shot HSE06": 0.761, "HSE06": 0.759}, {"member": "ZrO2", "r²SCAN+rVV10": 0.886, "r²SCAN": 0.921, "PBEsol": 0.786, "LDA": 0.768, "one-shot HSE06": 0.823, "HSE06": 0.824}, {"member": "Hf0.5Zr0.5O2", "r²SCAN+rVV10": 0.866, "r²SCAN": 0.9, "PBEsol": 0.761, "LDA": 0.742, "one-shot HSE06": 0.798, "HSE06": 0.797}], "agreement": {"margin": 0.03, "all methods": {"on_each_member's_sign": {"agree": 3, "disagree": 0}, "on_each_pair's_order": {"agree": 2, "disagree": 0, "too_close_to_tell": 1}}, "r²SCAN against r²SCAN+rVV10": {"on_each_member's_sign": {"agree": 3, "disagree": 0}, "on_each_pair's_order": {"agree": 2, "disagree": 0, "too_close_to_tell": 1}, "mean_difference": 0.0347, "mean_absolute_difference_as_percent_of_the_mean_size": 4.0, "mean_absolute_difference_in_changes_between_members_as_percent_of_their_mean_size": 1.8}, "PBEsol against r²SCAN+rVV10": {"on_each_member's_sign": {"agree": 3, "disagree": 0}, "on_each_pair's_order": {"agree": 2, "disagree": 0, "too_close_to_tell": 1}, "mean_difference": -0.104, "mean_absolute_difference_as_percent_of_the_mean_size": 12.1, "mean_absolute_difference_in_changes_between_members_as_percent_of_their_mean_size": 14.5}, "LDA against r²SCAN+rVV10": {"on_each_member's_sign": {"agree": 3, "disagree": 0}, "on_each_pair's_order": {"agree": 2, "disagree": 0, "too_close_to_tell": 1}, "mean_difference": -0.123, "mean_absolute_difference_as_percent_of_the_mean_size": 14.3, "mean_absolute_difference_in_changes_between_members_as_percent_of_their_mean_size": 18.2}, "one-shot HSE06 against r²SCAN+rVV10": {"on_each_member's_sign": {"agree": 3, "disagree": 0}, "on_each_pair's_order": {"agree": 2, "disagree": 0, "too_close_to_tell": 1}, "mean_difference": -0.067, "mean_absolute_difference_as_percent_of_the_mean_size": 7.8, "mean_absolute_difference_in_changes_between_members_as_percent_of_their_mean_size": 12.7}, "HSE06 against r²SCAN+rVV10": {"on_each_member's_sign": {"agree": 3, "disagree": 0}, "on_each_pair's_order": {"agree": 2, "disagree": 0, "too_close_to_tell": 1}, "mean_difference": -0.0677, "mean_absolute_difference_as_percent_of_the_mean_size": 7.9, "mean_absolute_difference_in_changes_between_members_as_percent_of_their_mean_size": 18.2}}}, {"quantity": "the mean surface stress, in N/m", "methods_and_checks": ["Single points, in VASP unless another code is named, on r²SCAN+rVV10 structures that the learned potential PET-MAD searched, at 0 K with static nuclei. One-shot HSE06 is HSE06's energy and levels on r²SCAN+rVV10's orbitals, without self-consistency. It hasn't been checked against measurements. A search with twice the effort, from another seed, found a lower form, by over 0.02 J/m², in 3 of 34 films with an ending or moved ions that keep their phase. The largest gain was 0.09 J/m², or 8% of their mean surface energy. The records give the forms so found, but a film with no such start may have missed as much."], "members": [{"member": "HfO2", "r²SCAN+rVV10": -1.17}, {"member": "ZrO2", "r²SCAN+rVV10": -1.1}, {"member": "Hf0.5Zr0.5O2", "r²SCAN+rVV10": -1.11}]}]}